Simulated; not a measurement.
{"formula": "Nb3B3C", "space_group": "Cmcm", "property": "orbital make-up of the electronic states", "method": {"name": "r²SCAN, with Löwdin's projections of the states", "program": "our DFT code", "known_error": "In our tests on 61 crystals, our DFT code and VASP agreed within 0.05 eV on a centre and 1 point on a share nine times in ten, but another choice of orbitals often changes a share by 10 to 60% of itself, and typically moves a centre by 0.1 eV, or by 0.3 for an early metal's d and 0.7 for a metal's p."}, "notes": ["Our DFT code projects the states on free atoms' orbitals, made orthogonal by Löwdin's method, and our own script averages over energy, so counts and shares are approximate.", "A shell's centre is the mean energy of the middle 80% of its filled states, over all its element's atoms, and its marks are the means around their 10% and 90% points. Its count includes its share of the bonds, so a formally empty shell has one too.", "Energies are from the Fermi level, and states are counted down to −17 eV. A shell may have gaps between its marks, so its centre is a mean and needn't be a level. Weight in a distant band can pull a mark far out, and the centre too.", "Densities of states are of both spins, and are converged to about 5%, except beside narrow peaks and in dips. Those at the Fermi level are averaged over about 0.1 eV, so beside a steep edge they take in its tail.", "The rest of the states lies in shells that aren't named, such as most elements' outer s, or in no orbital, as between the atoms. Most metals' empty p shells aren't projected on, so their neighbours' counts and shares take in part of that weight."], "values": {"filled_shells": {"Nb 4d": {"electrons_per_atom": 4.1, "centre_eV": -3.95, "lower_mark_eV": null, "upper_mark_eV": -0.8}, "B 2p": {"electrons_per_atom": 2.4, "centre_eV": null, "lower_mark_eV": null, "upper_mark_eV": -2.7}, "C 2p": {"electrons_per_atom": 3.2, "centre_eV": -4.49, "lower_mark_eV": -6.2, "upper_mark_eV": -2.4}}, "states_at_the_fermi_level_per_eV_per_atom": 0.22, "mean_states_per_eV_per_atom_in_ranges_from_the_fermi_level": {"−1.5 to 0 eV": 0.25, "−0.3 to 0 eV": 0.23, "0 to 0.3 eV": 0.23, "0 to 1.5 eV": 0.36}, "shares_at_the_fermi_level_percent": {"Nb 4d": 80, "B 2p": 8, "C 2p": 8, "the rest": 3}, "states_at_the_fermi_level_per_eV_per_atom_of_its_element": {"Nb 4d": 0.41, "B 2p": 0.043, "C 2p": 0.12}}, "structure": {"cell": {"a": 3.264, "b": 28.693, "c": 3.132}, "sites": [["Nb", "4c", 0, 0.0468, 0.25], ["Nb", "4c", 0, 0.7125, 0.25], ["Nb", "4c", 0, 0.862, 0.25], ["B", "4c", 0, 0.421, 0.25], ["B", "4c", 0, 0.4845, 0.25], ["B", "4c", 0, 0.6125, 0.25], ["C", "4c", 0, 0.7876, 0.25]], "relaxed_in": "r²SCAN", "starting_structure": "a measured one from the Crystallography Open Database"}, "ground_state": {"method": "r²SCAN", "program": "our DFT code", "energy_above_hull_meV_per_atom": 0, "magnetic_order": "none"}, "notes_on_the_results": {"notes": ["Part of B 2p lies far down, among the s bands, which pull its lower mark down to −9.9 eV, and can pull its centre too, which comes out at −5.45 eV, so neither is given as a value.", "Part of Nb 4d lies far down, among the s bands, which pull its lower mark down to −9.1 eV, so that isn't given as a value.", "Within 1.5 eV of the Fermi level the density of states, per eV and atom and averaged over about 0.1 eV, is highest (0.47) at the upper end of that range. Within 1.5 eV of the Fermi level it is lowest (0.17) at −1.10 eV."]}, "run_times": {"this_property": ["Our DFT code, r²SCAN single point with density of states (14 atoms, 11×11×11 k-mesh, 8,400-point k-mesh for the density of states): 1.9 min on 16 vCPUs (Intel Xeon)."]}}